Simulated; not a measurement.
{"formula": "SrPt2Ga2", "space_group": "I4/mmm", "property": "orbital make-up of the electronic states", "method": {"name": "r²SCAN, with Löwdin's projections of the states", "program": "our DFT code", "known_error": "In our tests on 61 crystals, our DFT code and VASP agreed within 0.05 eV on a centre and 1 point on a share nine times in ten, but another choice of orbitals often changes a share by 10 to 60% of itself, and typically moves a centre by 0.1 eV, or by 0.3 for an early metal's d and 0.7 for a metal's p."}, "notes": ["Our DFT code projects the states on free atoms' orbitals, made orthogonal by Löwdin's method, and our own script averages over energy, so counts and shares are approximate.", "A shell's centre is the mean energy of the middle 80% of its filled states, over all its element's atoms, and its marks are the means around their 10% and 90% points. Its count includes its share of the bonds, so a formally empty shell has one too.", "Energies are from the Fermi level, and states are counted down to −12 eV, or −17 for Ga 4s and Ga 4p. A shell may have gaps between its marks, so its centre is a mean and needn't be a level. Weight in a distant band can pull a mark far out, and the centre too.", "Densities of states are of both spins, and are converged to about 5%, except beside narrow peaks and in dips. Those at the Fermi level are averaged over about 0.1 eV, so beside a steep edge they take in its tail.", "The rest of the states lies in shells that aren't named, such as most elements' outer s, or in no orbital, as between the atoms. Most metals' empty p shells aren't projected on, so their neighbours' counts and shares take in part of that weight.", "The empty d shell of Sr is projected on for the shares, and not for the counts.", "The d shell of Sr is wide enough to take in part of the neighbours' states, so its weight at the Fermi level can be too high.", "These states are calculated without spin–orbit coupling, which would split Pt 5d."], "caution": "The crystal's structure or ground state is in some doubt; see the notes after the results.", "structure": {"cell": {"a": 4.201, "c": 11.036}, "sites": [["Sr", "2a", 0, 0, 0], ["Pt", "4d", 0, 0.5, 0.25], ["Ga", "4e", 0, 0, 0.3768]], "relaxed_in": "r²SCAN", "starting_structure": "a calculated one from the Alexandria database"}, "values": {"filled_shells": {"Pt 5d": {"electrons_per_atom": 9.0, "centre_eV": -3.77, "lower_mark_eV": -5.7, "upper_mark_eV": -2.3}, "Ga 4s": {"electrons_per_atom": 1.3, "centre_eV": -6.91, "lower_mark_eV": -9.1, "upper_mark_eV": -1.7}, "Ga 4p": {"electrons_per_atom": 2.4, "centre_eV": -3.31, "lower_mark_eV": -6.6, "upper_mark_eV": -0.6}}, "states_at_the_fermi_level_per_eV_per_atom": 0.38, "mean_states_per_eV_per_atom_in_ranges_from_the_fermi_level": {"−1.5 to 0 eV": 0.33, "−0.3 to 0 eV": 0.29, "0 to 0.3 eV": 0.56, "0 to 1.5 eV": 0.49}, "shares_at_the_fermi_level_percent": {"Ga 4p": 37, "Pt 5d": 31, "Sr 4d": 17, "Ga 4s": 4, "the rest": 12}, "states_at_the_fermi_level_per_eV_per_atom_of_its_element": {"Sr 4d": 0.32, "Pt 5d": 0.3, "Ga 4s": 0.037, "Ga 4p": 0.35}}, "ground_state": {"method": "r²SCAN", "program": "our DFT code", "energy_above_hull_meV_per_atom": 64, "magnetic_order": "none"}, "notes_on_the_results": {"notes": ["Within 1.5 eV of the Fermi level the density of states, per eV and atom and averaged over about 0.1 eV, is highest (0.63) at +0.20 eV. Within 1.5 eV of the Fermi level it is lowest (0.18) at −1.35 eV.", "The remaining notes are on the crystal's structure and ground state.", "The crystal lies 64 meV per atom above another structure of this formula, one from Alexandria in space group P4/nmm."]}, "run_times": {"this_property": ["Our DFT code, r²SCAN single point with density of states, 2 runs (5 atoms, 9×9×9 k-mesh, 17×17×17 k-mesh for the density of states): 58 to 59 s each on 4 vCPUs (Intel Xeon).", "Of these, the runs added for the analysis of the shells (methods run: r²SCAN) used 3.9 vCPU-minutes.", "Of these, the runs added for the analysis of the Fermi level (methods run: r²SCAN) used 3.9 vCPU-minutes.", "A calculation may also rest on runs that weren't added for it."]}}